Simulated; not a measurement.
{"material": "P6/mmm TaB₂(10-12) on P4/mmm MnAl(001)", "family": "joints between two conductors", "design": {"substrate": "MnAl", "film": "TaB2", "fit": 1}, "method": "One abrupt interface between two stoichiometric slabs in vacuum, at 0 K, with the film strained to the substrate. Indices are on the axes of each space group's standard setting. Each crystal was relaxed beforehand in r²SCAN+rVV10 in VASP. The learned potential PET-MAD ranked its faces and endings, and with D3 chose the arrangement, and but for magnetic metals and some other magnets set the film's thinning and inner displacements and each slab's far face, which DFT holds as they are. r²SCAN+rVV10 in our DFT code (PAW, 480 eV, dipole correction) relaxed up to 6 Å on each side of the interface, and the same atoms of each slab alone, for up to three pairs of endings. The values are those of the pair with the highest work of separation less the cost of its two cuts, which is the potential's less what the bare slabs gain in DFT.", "check_against_measurements": {"summary": "The works were compared with published values for 30 pairs. The 6 pairs of solid elements, whose values rest on estimated surface energies, were 0.27 J/m² off (root mean square), but the 24 of a metal on a carbide, nitride or boride, mostly measured as liquid drops and then raised by 28% (the median by which the solid metals' calculated surface energies exceed their liquids' measured surface tensions), were 1.3 J/m² too high on average, and their differences hardly beat predicting none (1.15 against 1.26 J/m²). The work functions of 41 faces, nearly all of elements, were 0.31 eV off, and 0.11 eV too low on average. Works between other compounds, and the distance, are unchecked. About a fifth of the library was added after this comparison: most of its magnets, ordered alloys and semimetals, every crystal of over 24 atoms, and those with Pr, Nd or a noble gas.", "properties": {"work of separation": {"bar": "missed, with an error in a change of 1.18 J/m², against a bar of 0.45 and 1.44 for predicting no change", "least_change_taken_as_resolved": "1.45 J/m²"}, "contact potential": {"bar": "missed, with an error in a change of 0.41 eV, against a bar of 0.30 and 0.82 for predicting no change", "least_change_taken_as_resolved": "0.45 eV"}}}, "warnings": ["r²SCAN often makes a magnetic metal's moments too large, as it may MnAl's.", "Nothing tests how far the two crystals would react in time, or whether this interface could be grown. Other faces, endings or oxygen contents can give very different values."], "substrate": {"formula": "MnAl", "space_group": "P4/mmm", "lattice_lengths_A": [2.79, 2.79, 3.52], "face": "(001)", "cells_in_the_ending": 1, "outer_planes_before_relaxing": "Mn, Al at 1.8 Å", "on_the_relaxed_bare_face": "each element's outermost atom lies at a depth of 0.0 Å for Mn and 1.8 Å for Al", "bare_work_function_eV": 3.84}, "film": {"formula": "TaB2", "space_group": "P6/mmm", "lattice_lengths_A": [3.082, 3.082, 3.31], "face": "(10-12)", "cells_in_the_ending": 1, "outer_planes_before_relaxing": "B, B at 0.5 Å, Ta at 0.9 Å, B at 1.4 Å", "on_the_relaxed_bare_face": "each element's outermost atom lies at a depth of 0.0 Å for B and 0.9 Å for Ta", "note": "The lattice lengths are the unstrained crystal's, and the bare levels the strained film's.", "bare_work_function_eV": 5.02}, "fit": "2 cells of TaB₂(10-12) on 5 of MnAl(001), with [10-1-1] along [120], in 38.9 Å² and 88 atoms; the film is strained by +1.2% and −0.7% in the plane and −0.1% along its normal", "values": {"work_of_separation_J_per_m2": 3.75, "shortest_distance_across_A": 2.04, "contact_potential_eV": 1.19}, "standard_errors": {}, "definitions": {"work_of_separation_J_per_m2": "The energy to part the interface into two relaxed slabs, with the film still strained.", "shortest_distance_across_A": "The shortest distance between an atom of the substrate and one of the film.", "contact_potential_eV": "The film's work function less the substrate's, on the bare faces that join."}, "search": ["the learned potential PET-MAD, with D3's dispersion, relaxed 32 placings of 4 pairs of endings, and has a work of separation of 5.25 J/m² for this one", "MnAl ends, before relaxing and in one cell of its face, in Mn, Al at 1.8 Å", "TaB₂ ends, before relaxing and in one cell of its face, in B, B at 0.5 Å, Ta at 0.9 Å, B at 1.4 Å", "the potential has no spin, and was given Cr in place of Mn", "in the search, magnetic MnAl kept its bulk's structure throughout"], "other_endings": ["in the same DFT with TaB₂ ending in Ta, B at 0.5 Å, B at 0.9 Å, Ta at 1.4 Å, which ranks 0.18 J/m² behind: contact potential +0.26 eV and work of separation 3.58 J/m², with a bare work function of 4.09 eV for TaB₂ and B–Mn nearest across (its joined cell's furthest atom, of Mn, moved 0.41 Å)"], "bonding": "shortest distance across 2.04 Å (B–Mn, the film's atom first); contacts within 1.17 times their covalent radii and 0.7 Å of both atoms' shortest: B–Mn 25.7 per nm² at 2.04–2.58 Å, Ta–Mn 10.3 per nm² at 2.72–3.15 Å", "magnetism": ["bulk MnAl is antiferromagnetic, with 3.1 µB on Mn, which came lowest from 6 collinear starts in VASP's r²SCAN before it was relaxed, by 30 meV for each magnetic atom; longer and non-collinear orders weren't tried, and the real crystal's may differ", "in our DFT code's spheres, which differ from VASP's, its magnetic atoms nearest the interface have 2.3 to 4.0 µB on Mn, against 3.8 µB on Mn at the bare face; inside the slab they have 3.1 µB on Mn", "MnAl's cells are counted as magnetic ones, and its slab's moments needn't cancel", "with spins started as in the bulk, the joined cell has −0.2 µB, and its parts 4.7"], "moments_of_the_structures_atoms_bohr_magnetons": [0.02, -3.1, -0.01, 3.08, -0.0, -3.15, -0.0, 3.15, 0.01, -3.1, -0.01, 3.07, -0.01, -3.14, 0.0, 3.36, 0.02, -3.1, -0.01, 3.07, -0.01, -3.14, 0.01, 2.7, 0.02, -3.1, -0.0, 3.06, -0.01, -3.11, 0.0, 4.03, 0.02, -3.1, -0.01, 3.08, -0.01, -3.1, -0.0, 2.33, 0.0, -0.0, 0.0, 0.01, -0.01, 0.0, -0.0, -0.0, 0.0, 0.0, -0.0, 0.0, 0.0, 0.0, 0.0, -0.01, 0.0, -0.0, -0.01, 0.0, 0.01, -0.08, -0.02, -0.05, 0.0, -0.0, -0.0, -0.02, 0.01, 0.0, -0.0, -0.0, 0.0, 0.0, -0.0, 0.0, 0.01, 0.0, -0.0, 0.01, 0.0, 0.0, -0.0, 0.01, -0.0, -0.08, -0.02, -0.03], "structure": {"cell_A": [[2.79, 5.581, 0.0], [-5.581, 2.79, 0.0], [0.0, 0.0, 38.4]], "symbols": "Al Mn Al Mn Al Mn Al Mn Al Mn Al Mn Al Mn Al Mn Al Mn Al Mn Al Mn Al Mn Al Mn Al Mn Al Mn Al Mn Al Mn Al Mn Al Mn Al Mn Ta B B Ta B B Ta B B Ta B B Ta B B Ta B B Ta B B Ta B B Ta B B Ta B B Ta B B Ta B B Ta B B Ta B B Ta B B Ta B B", "substrate_atoms": 40, "positions_from_the_learned_potential_A": [[-1.4, 4.19, 7.14], [-2.79, 2.79, 8.9], [-1.4, 4.19, 10.66], [-2.79, 2.79, 12.42], [-1.4, 4.19, 14.18], [-2.79, 2.79, 15.94], [-1.4, 4.19, 17.7], [-2.79, 2.79, 19.46], [-1.4, 6.98, 7.14], [-2.79, 5.58, 8.9], [-1.4, 6.98, 10.66], [-2.79, 5.58, 12.42], [-1.4, 6.98, 14.18], [-2.79, 5.58, 15.94], [-1.4, 6.98, 17.7], [-2.79, 5.58, 19.46], [-4.19, 4.19, 7.14], [0.0, 0.0, 8.9], [-4.19, 4.19, 10.66], [0.0, 0.0, 12.42], [-4.19, 4.19, 14.18], [0.0, 0.0, 15.94], [-4.19, 4.19, 17.7], [0.0, 0.0, 19.46], [1.4, 4.19, 7.14], [0.0, 2.79, 8.9], [1.4, 4.19, 10.66], [0.0, 2.79, 12.42], [1.4, 4.19, 14.18], [0.0, 2.79, 15.94], [1.4, 4.19, 17.7], [0.0, 2.79, 19.46], [-1.4, 1.4, 7.14], [0.0, 5.58, 8.9], [-1.4, 1.4, 10.66], [0.0, 5.58, 12.42], [-1.4, 1.4, 14.18], [0.0, 5.58, 15.94], [-1.4, 1.4, 17.7], [0.0, 5.58, 19.46], [0.86, 3.86, 31.26], [-0.18, 1.77, 30.92], [-1.27, 3.08, 30.77], [0.51, 6.64, 29.99], [-0.56, 4.49, 29.56], [-1.61, 5.89, 29.11], [0.13, 2.39, 28.62], [1.86, 5.86, 28.16], [-1.98, 1.66, 27.71], [-0.25, 5.12, 27.26], [-1.31, 3.01, 26.78], [-2.37, 4.37, 26.31], [-0.64, 0.85, 25.84], [1.09, 4.32, 25.4], [0.03, 5.7, 24.93], [-1.02, 3.57, 24.46], [-2.07, 1.47, 23.98], [-3.13, 2.85, 23.5], [1.39, 4.89, 23.11], [0.33, 2.8, 22.44], [-0.75, 4.12, 22.1], [-1.81, 2.01, 21.65], [-0.12, 5.51, 21.37], [-1.21, 6.89, 20.61], [-1.93, 5.25, 31.26], [-2.97, 3.16, 30.92], [-4.06, 4.47, 30.77], [-2.28, 8.04, 29.99], [-3.35, 5.89, 29.56], [1.18, 4.5, 29.11], [-2.66, 3.78, 28.62], [-0.93, 7.25, 28.16], [-4.77, 3.05, 27.71], [-3.04, 6.52, 27.26], [-4.1, 4.4, 26.78], [0.42, 2.98, 26.31], [-3.43, 2.25, 25.83], [-1.7, 5.72, 25.39], [-2.76, 7.09, 24.93], [-3.81, 4.97, 24.43], [-4.87, 2.87, 23.98], [-0.34, 1.45, 23.5], [-1.42, 6.31, 23.09], [-2.45, 4.19, 22.49], [-3.52, 5.53, 21.93], [-4.57, 3.46, 21.67], [-2.87, 6.93, 21.16], [1.51, 5.38, 20.91]], "relaxed_positions_A": [[-1.4, 4.19, 7.14], [-2.79, 2.79, 8.9], [-1.4, 4.19, 10.66], [-2.79, 2.79, 12.42], [-1.4, 4.19, 14.18], [-2.77, 2.81, 15.96], [-1.39, 4.18, 17.76], [-2.9, 2.76, 19.45], [-1.4, 6.98, 7.14], [-2.79, 5.58, 8.9], [-1.4, 6.98, 10.66], [-2.79, 5.58, 12.42], [-1.4, 6.98, 14.18], [-2.81, 5.58, 15.92], [-1.41, 6.94, 17.66], [-2.72, 5.48, 19.66], [-4.19, 4.19, 7.14], [0.0, 0.0, 8.9], [-4.19, 4.19, 10.66], [0.0, 0.0, 12.42], [-4.19, 4.19, 14.18], [0.01, 0.0, 15.97], [-4.19, 4.22, 17.74], [-0.01, -0.11, 19.4], [1.4, 4.19, 7.14], [0.0, 2.79, 8.9], [1.4, 4.19, 10.66], [0.0, 2.79, 12.42], [1.4, 4.19, 14.18], [0.0, 2.79, 15.92], [1.37, 4.15, 17.73], [-0.02, 2.92, 19.94], [-1.4, 1.4, 7.14], [0.0, 5.58, 8.9], [-1.4, 1.4, 10.66], [0.0, 5.58, 12.42], [-1.4, 1.4, 14.18], [-0.01, 5.57, 15.98], [-1.36, 1.44, 17.71], [0.05, 5.71, 19.36], [0.73, 3.74, 31.4], [-0.31, 1.65, 31.05], [-1.4, 2.96, 30.91], [0.38, 6.53, 30.13], [-0.7, 4.38, 29.7], [-1.74, 5.78, 29.24], [-0.0, 2.27, 28.76], [1.73, 5.74, 28.3], [-2.11, 1.54, 27.85], [-0.38, 5.01, 27.4], [-1.44, 2.89, 26.92], [-2.5, 4.26, 26.45], [-0.77, 0.75, 25.97], [0.97, 4.22, 25.53], [-0.09, 5.6, 25.05], [-1.14, 3.49, 24.6], [-2.19, 1.38, 24.11], [-3.25, 2.77, 23.63], [1.28, 4.82, 23.22], [0.22, 2.73, 22.61], [-0.86, 4.06, 22.21], [-1.92, 1.94, 21.87], [-0.23, 5.42, 21.35], [-1.21, 6.87, 20.8], [-2.06, 5.14, 31.4], [-3.1, 3.05, 31.05], [-4.19, 4.36, 30.91], [-2.41, 7.92, 30.13], [-3.49, 5.78, 29.7], [1.05, 4.38, 29.24], [-2.79, 3.67, 28.76], [-1.06, 7.14, 28.3], [-4.9, 2.94, 27.85], [-3.17, 6.4, 27.4], [-4.23, 4.29, 26.92], [0.29, 2.86, 26.45], [-3.56, 2.14, 25.97], [-1.82, 5.62, 25.52], [-2.88, 7.0, 25.05], [-3.93, 4.88, 24.61], [-4.98, 2.78, 24.11], [-0.45, 1.38, 23.64], [-1.52, 6.23, 23.18], [-2.57, 4.12, 22.63], [-3.63, 5.49, 22.08], [-4.67, 3.39, 21.86], [-2.96, 6.91, 21.3], [1.48, 5.41, 20.98]], "largest_force_eV_per_A": 0.048}, "notes_on_the_results": {"warnings": ["The MnAl that is made as a ferromagnet has extra Mn (Fang et al., Sci. Rep. 8, 2525), which this crystal lacks."]}, "run_times": ["structure search with the learned potential PET-MAD and D3 (88 atoms): 114 s on 16 vCPUs (Intel Xeon).", "r²SCAN+rVV10 relaxation of a slab in our DFT code, 6 runs (40 to 88 atoms): 24 to 3,859 s each on 16 vCPUs (AMD EPYC, Intel Xeon).", "r²SCAN+rVV10 single point of a slab in our DFT code, 5 runs (40 to 88 atoms): 20 to 421 s each on 16 vCPUs (AMD EPYC, Intel Xeon)."]}